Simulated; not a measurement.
{"formula": "Rh2Pt3Cu", "space_group": "P4/mmm", "property": "relaxed structure and formation energy", "method": {"name": "r²SCAN", "program": "dft", "known_error": "On alloys and other crystals with few anions or none in our tests, it missed measured formation enthalpies by 0.05 eV per atom and volumes by 1.5% on average. Its competing phases and elements may have used any of our builds. Put on one zero, their energies agreed within 0.13 meV per atom in nine of ten, but about one magnetic run in fifty ended in another state."}, "notes": ["A learned potential took the relaxation's first steps, and DFT finished it. No distortion of lower symmetry was looked for, except any that an order of spins or orbitals brings, so the crystal may be unstable against one.", "The values with spin–orbit coupling rest on a further run, with no atom moved and the spins started along c. All the others leave it out.", "The hull is built from a list of measured and predicted phases of these elements, in the same method. Most of those were relaxed by a learned potential and then loosely by DFT, which in a few left the potential's cell as it was.", "In our tests the cohesive energies of 22 transition metals missed by 0.4 eV per atom on average, and a compound carries its elements' errors in proportion.", "The states at the Fermi level are averaged over about 0.1 eV.", "A label such as Pt1 counts that element's sites, in the structure's order.", "The formation energy is relative to fcc Rh, fcc Pt and fcc Cu.", "Our list of phases has no other structure of this formula, so none was compared.", "The magnetic orders were compared without spin–orbit coupling, which is strong on Rh, and can change which is lowest.", "r²SCAN can give a metal moments that are too large, or that the real one lacks, and can choose the wrong order."], "structure": {"cell": {"a": 2.737, "c": 11.382}, "sites": [["Rh", "2g", 0, 0, 0.17], ["Pt", "1c", 0.5, 0.5, 0], ["Pt", "2h", 0.5, 0.5, 0.3405], ["Cu", "1b", 0, 0, 0.5]], "relaxed_in": "r²SCAN", "before_relaxation": {"source": "a calculated one from the Alexandria database", "space_group": "P4/mmm", "cell": {"a": 2.771, "c": 11.426}, "sites": [["Rh", "2g", 0, 0, 0.1683], ["Pt", "1c", 0.5, 0.5, 0], ["Pt", "2h", 0.5, 0.5, 0.3399], ["Cu", "1b", 0, 0, 0.5]]}}, "values": {"formation_energy_eV_per_atom": -0.067, "energy_above_hull_meV_per_atom": 28, "cohesive_energy_eV_per_atom": 5.37, "band_gap_eV": 0.0, "states_at_fermi_level_per_eV_per_atom": 1.12, "unenhanced_sommerfeld_coefficient_mJ_per_K2_per_mol_of_atoms": 2.65, "density_g_per_cm3": 16.65, "volume_Å3_per_atom": 14.21, "magnetic_order": "antiferromagnetic", "kind_of_order_is_decided_in_this_method": true, "net_moment_μB_per_formula_unit": 0.0, "formation_energy_with_spin_orbit_eV_per_atom": -0.069, "band_gap_with_spin_orbit_eV": 0.0, "states_at_fermi_level_with_spin_orbit_per_eV_per_atom": 1.1, "dimensions_of_bonding": 3, "is_polar": false, "nearest_neighbours_Å": {"Pt–Cu": 2.65, "Rh–Pt": 2.74}, "neighbours": {"Rh": "8 Pt at 2.74 Å and 4 Rh at 2.74 Å [cuboctahedron]", "Pt1": "8 Rh at 2.74 Å and 4 Pt at 2.74 Å [cuboctahedron]", "Pt2": "4 Cu at 2.65 Å, 4 Pt at 2.74 Å and 4 Rh at 2.74 Å [cuboctahedron]", "Cu": "8 Pt at 2.65 Å and 4 Cu at 2.74 Å [cuboctahedron]"}, "shortest_distances_of_other_pairs_Å": {"Rh–Cu": 3.76}, "lowest_mixture_of_other_formulas": [{"formula": "Pt3Cu", "space_group": "Cmmm", "share_of_atoms": 0.444, "formation_energy_eV_per_atom": -0.141, "structure_is_from": "Alexandria"}, {"formula": "Rh5Pt", "space_group": "Cmmm", "share_of_atoms": 0.333, "formation_energy_eV_per_atom": -0.017, "structure_is_from": "Alexandria"}, {"formula": "RhPt2Cu", "space_group": "Cmmm", "share_of_atoms": 0.222, "formation_energy_eV_per_atom": -0.12, "structure_is_from": "Alexandria"}], "energy_above_that_mixture_meV_per_atom": 28}, "run_times": {"relaxation_and_ground_state": ["The learned potential PET-MAD, first guess at the structure, which DFT may not use (6 atoms): 10 s on 4 vCPUs (Intel Xeon).", "r²SCAN single point, 17 runs: from 8 s (6 atoms, 392 k-points, light settings) to 42 s (12 atoms, 200 k-points, spin-polarised, light settings) on 4 vCPUs (AMD EPYC), summing to 5.8 min.", "r²SCAN relaxation, 6 runs (6 atoms, 484 k-points, spin-polarised): from 12 s (2 steps) to 21 s (5 steps) on 16 vCPUs, summing to 97 s.", "r²SCAN single point, 15 runs (12 atoms, spin-polarised, light settings): from 1.8 min (196 k-points) to 3.0 min (200 k-points) on 4 vCPUs (AMD EPYC), summing to 37 min.", "r²SCAN single point, 4 runs (12 atoms, 200 k-points, spin-polarised, light settings): 21 to 38 s each on 16 vCPUs (AMD EPYC), summing to 2.0 min.", "r²SCAN single point with band energies (6 atoms, 972 k-points, bands at 241 k-points, spin-polarised): 25 s on 16 vCPUs (AMD EPYC).", "r²SCAN single point with density of states (6 atoms, 363 k-points, 2,904-point k-mesh for the density of states, spin-polarised): 17 s on 16 vCPUs (AMD EPYC).", "r²SCAN+SOC single point with density of states (6 atoms, 363 k-points, 2,904-point k-mesh for the density of states): 33 s on 16 vCPUs (AMD EPYC).", "Together these used 4.2 vCPU-hours."]}}